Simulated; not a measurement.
{"material": "amorphous Si₀.₇Mg₀.₃O₁.₇ on SiGe", "family": "amorphous insulators on silicon, germanium and other cubic channels", "design": {"channel": "SiGe", "host": "Si", "guest": "Mg", "share": 0.3, "nitrogen": 0}, "what": "one periodic stack of amorphous Si₀.₇Mg₀.₃O₁.₇ and SiGe(001), with two interfaces", "formula": "Mg15Ge44O101Si79", "method": "A stack is periodic, with two abrupt interfaces on SiGe(001), and has no native oxide, interlayer, hydrogen or fixed charge. The insulator has just enough extra anions to take the electrons of the faces' cut bonds. The channel is an unstrained, ordered cell of eight atoms, and not a random alloy. The insulator was melted and quenched between the faces by the learned potential PET-MAD, with every mass set to 25 u, under restraints that keep the channel whole, its back bonds free of anions, the anions apart and the film unpolarised. Then r²SCAN relaxed it for up to about eight steps at one k-point, with the channel's inner planes held, and lined up the two sides by the potentials at their atoms. The insulator's edges are medians over 6 cells of the glass alone, which PET-MAD quenched and r²SCAN relaxed. They are from PBE0 with 1/ε∞ of exact exchange, in one snapshot of PET-MAD's zero-point and 300 K vibrations. The channel's edges are HSE06's at r²SCAN's lattice, with the valence edge raised as spin–orbit coupling raises r²SCAN's. The code is our DFT code, but for the channel's lattice and spin–orbit shift and the glass's ε∞, which are VASP's.", "check_against_measurements": {"summary": "This method failed its check, against internal photoemission from one group on 12 channels and photoemission from seven groups on silicon. Between channels, a change in the insulator's conduction edge over the channel's valence edge was 0.68 eV off (root mean square), where 0.5 was allowed and predicting no change gives 0.70. A change of insulator was 0.69 eV off for electrons, against 0.64, and 0.87 for holes, against 0.92. Without silica, both were about twice as far off as predicting no change. Against internal photoemission, the conduction edges of insulators other than silica lay 0.5 eV too low on silicon, on average, and 0.5 eV too high on germanium. Barriers for holes were 0.7 eV too high on average, and Al₂O₃'s and HfO₂'s on silicon 0.9 to 2.3 eV too high. Nine of the alloy channels weren't compared, SiGe among them. The channel's gap, which the barrier for electrons subtracts, is unchecked, as are the density, the permittivity and the bonds.", "properties": {}}, "caveats": ["The potential feels no long-range field, and it sets where the ions near the interface end up, and so the interface's dipole. Melting eight pairs again in r²SCAN moved their mean barriers by up to 0.7 eV, and the standard errors leave that out.", "A stack has a gap if r²SCAN gives it over 0.3 eV at its one k-point. The others are averaged in, and the mean is unsound if they are the majority.", "By our own rule, a cell is partly crystallised if its cations' strongest Bragg peak is over half a perfect crystal's. Glassy ones have 0.15 to 0.4 of it, and some lie between.", "The hybrid's gaps of these glasses can miss those of real films by about 2 eV either way. Silica's is 9.9 eV against a measured 8.9 (Afanas'ev and Stesmans, 2000)."], "this_stack": {"electron_barrier_ev": 2.516, "hole_barrier_ev": 5.047, "r2scan_gap_at_one_k_point_ev": 0.327}, "mean_of_all_stacks": {"electron_barrier_ev": 2.66, "hole_barrier_ev": 4.903, "percent_with_a_gap": 100.0}, "partly_crystallised": false, "strongest_bragg_peak_of_the_cations": 0.249, "mean_atom_of_the_channel_faces": {"bonds_to_insulator_anions": 2.0, "bonds_to_insulator_cations": 0.125, "bonds_along_the_face": 0.0, "share_with_under_four_bonds": 0.062}, "largest_force_left_ev_angstrom": 0.032, "quench_ps": 13.8, "structure_from_learned_potential": {"lattice_angstrom": [[11.106, 0.0, 0.0], [0.0, 11.106, 0.0], [0.0, 0.0, 32.623]], "sites_fractional": [["Si", 0.9628, 0.9733, 0.4195], ["Ge", 0.2778, 0.2771, 0.4248], ["Si", 0.9975, 0.4572, 0.4296], ["Ge", 0.2572, 0.7623, 0.4208], ["Si", 0.4767, 0.9623, 0.4248], ["Ge", 0.7836, 0.2496, 0.4225], ["Si", 0.5258, 0.5205, 0.4242], ["Ge", 0.742, 0.747, 0.4272], ["Si", 0.127, 0.3664, 0.3808], ["Ge", 0.3813, 0.1203, 0.385], ["Si", 0.119, 0.879, 0.3814], ["Ge", 0.3767, 0.6163, 0.3826], ["Si", 0.6269, 0.3692, 0.3856], ["Ge", 0.8823, 0.1183, 0.3747], ["Si", 0.6182, 0.8663, 0.3818], ["Ge", 0.8845, 0.614, 0.3906], ["Si", 0.005, 0.2501, 0.3377], ["Ge", 0.2467, 0.0039, 0.3407], ["Si", 0.0001, 0.743, 0.3429], ["Ge", 0.2446, 0.4987, 0.3401], ["Si", 0.5051, 0.2462, 0.3422], ["Ge", 0.739, 0.9957, 0.3393], ["Si", 0.4985, 0.7443, 0.3398], ["Ge", 0.7511, 0.4995, 0.3433], ["Si", 0.1223, 0.125, 0.2979], ["Ge", 0.3778, 0.375, 0.2979], ["Si", 0.1223, 0.625, 0.2979], ["Ge", 0.3778, 0.875, 0.2979], ["Si", 0.6223, 0.125, 0.2979], ["Ge", 0.8778, 0.375, 0.2979], ["Si", 0.6223, 0.625, 0.2979], ["Ge", 0.8778, 0.875, 0.2979], ["Si", 0.0027, 0.0, 0.2553], ["Ge", 0.2472, 0.25, 0.2553], ["Si", 0.0027, 0.5, 0.2553], ["Ge", 0.2472, 0.75, 0.2553], ["Si", 0.5027, 0.0, 0.2553], ["Ge", 0.7472, 0.25, 0.2553], ["Si", 0.5027, 0.5, 0.2553], ["Ge", 0.7472, 0.75, 0.2553], ["Si", 0.1223, 0.375, 0.2128], ["Ge", 0.3778, 0.125, 0.2128], ["Si", 0.1223, 0.875, 0.2128], ["Ge", 0.3778, 0.625, 0.2128], ["Si", 0.6223, 0.375, 0.2128], ["Ge", 0.8778, 0.125, 0.2128], ["Si", 0.6223, 0.875, 0.2128], ["Ge", 0.8778, 0.625, 0.2128], ["Si", 0.0027, 0.25, 0.1702], ["Ge", 0.2472, 0.0, 0.1702], ["Si", 0.0027, 0.75, 0.1702], ["Ge", 0.2472, 0.5, 0.1702], ["Si", 0.5027, 0.25, 0.1702], ["Ge", 0.7472, 0.0, 0.1702], ["Si", 0.5027, 0.75, 0.1702], ["Ge", 0.7472, 0.5, 0.1702], ["Si", 0.1223, 0.125, 0.1277], ["Ge", 0.3778, 0.375, 0.1277], ["Si", 0.1223, 0.625, 0.1277], ["Ge", 0.3778, 0.875, 0.1277], ["Si", 0.6223, 0.125, 0.1277], ["Ge", 0.8778, 0.375, 0.1277], ["Si", 0.6223, 0.625, 0.1277], ["Ge", 0.8778, 0.875, 0.1277], ["Si", 0.0022, 0.9988, 0.0832], ["Ge", 0.2478, 0.255, 0.0849], ["Si", 0.0033, 0.503, 0.0836], ["Ge", 0.2509, 0.7477, 0.0819], ["Si", 0.4988, 0.0033, 0.0859], ["Ge", 0.7535, 0.2479, 0.0854], ["Si", 0.4993, 0.5039, 0.0831], ["Ge", 0.7529, 0.7493, 0.0843], ["Si", 0.1258, 0.3813, 0.0411], ["Ge", 0.3845, 0.137, 0.0432], ["Si", 0.1232, 0.8736, 0.0391], ["Ge", 0.3841, 0.631, 0.0348], ["Si", 0.6296, 0.3769, 0.0452], ["Ge", 0.8888, 0.135, 0.04], ["Si", 0.6209, 0.8786, 0.0459], ["Ge", 0.8937, 0.6368, 0.0388], ["Si", 0.0353, 0.2396, 0.9968], ["Ge", 0.2391, 0.0249, 0.0029], ["Si", 0.0275, 0.7439, 0.9892], ["Ge", 0.2296, 0.5201, 0.9921], ["Si", 0.5294, 0.244, 0.0017], ["Ge", 0.7241, 0.029, 0.005], ["Si", 0.5378, 0.7449, 0.9969], ["Ge", 0.7467, 0.5147, 0.0025], ["O", 0.5851, 0.1001, 0.5415], ["O", 0.7528, 0.9584, 0.9566], ["O", 0.8103, 0.1169, 0.5998], ["Mg", 0.1246, 0.5896, 0.7015], ["Si", 0.7282, 0.422, 0.673], ["O", 0.7564, 0.7863, 0.9086], ["Si", 0.5564, 0.8243, 0.8056], ["O", 0.6159, 0.1359, 0.9851], ["O", 0.794, 0.7654, 0.6394], ["O", 0.7976, 0.9684, 0.5172], ["Si", 0.3119, 0.0689, 0.9165], ["Si", 0.12, 0.9459, 0.7823], ["Si", 0.0423, 0.0377, 0.698], ["O", 0.6153, 0.1048, 0.6578], ["O", 0.1847, 0.7744, 0.6953], ["O", 0.2105, 0.6274, 0.8176], ["Si", 0.5574, 0.619, 0.86], ["O", 0.7089, 0.5873, 0.8518], ["O", 0.0152, 0.2209, 0.8635], ["O", 0.3217, 0.2073, 0.9297], ["O", 0.3481, 0.7791, 0.5952], ["O", 0.3883, 0.9808, 0.6534], ["O", 0.0662, 0.3197, 0.7969], ["O", 0.6079, 0.8942, 0.6125], ["Si", 0.0755, 0.6636, 0.7988], ["O", 0.18, 0.1952, 0.4631], ["O", 0.8064, 0.3347, 0.5649], ["O", 0.622, 0.3728, 0.7991], ["O", 0.5336, 0.2396, 0.4738], ["O", 0.9113, 0.3383, 0.4426], ["O", 0.2338, 0.2052, 0.8383], ["O", 0.0594, 0.5815, 0.7585], ["O", 0.1191, 0.8048, 0.6159], ["O", 0.4314, 0.3714, 0.8866], ["O", 0.4763, 0.1731, 0.8228], ["O", 0.5142, 0.8157, 0.9559], ["Si", 0.8467, 0.6795, 0.6743], ["O", 0.8274, 0.1681, 0.8307], ["Mg", 0.18, 0.5806, 0.5044], ["O", 0.5417, 0.5926, 0.9061], ["O", 0.985, 0.313, 0.9598], ["O", 0.7009, 0.393, 0.7209], ["O", 0.1694, 0.987, 0.5075], ["O", 0.0129, 0.2532, 0.5975], ["O", 0.5375, 0.0106, 0.4665], ["O", 0.6976, 0.4192, 0.4971], ["O", 0.8784, 0.4142, 0.8468], ["Mg", 0.0097, 0.4111, 0.7493], ["Si", 0.1607, 0.2373, 0.5863], ["O", 0.0761, 0.8066, 0.7904], ["Si", 0.5644, 0.5318, 0.611], ["O", 0.0361, 0.0033, 0.7456], ["O", 0.0849, 0.0257, 0.822], ["O", 0.7459, 0.7726, 0.56], ["O", 0.3, 0.4092, 0.806], ["Si", 0.3277, 0.5523, 0.8017], ["Mg", 0.695, 0.6307, 0.9287], ["O", 0.8614, 0.8738, 0.422], ["Mg", 0.6031, 0.8952, 0.9147], ["O", 0.9449, 0.7847, 0.5105], ["O", 0.5519, 0.3501, 0.544], ["O", 0.4564, 0.7765, 0.7739], ["Si", 0.7918, 0.108, 0.8762], ["Si", 0.6908, 0.405, 0.5475], ["O", 0.6702, 0.5197, 0.5763], ["O", 0.9238, 0.1735, 0.5266], ["Si", 0.7166, 0.6712, 0.7553], ["Si", 0.7278, 0.3911, 0.7692], ["O", 0.0621, 0.4265, 0.6943], ["O", 0.1629, 0.2171, 0.5372], ["O", 0.9604, 0.8219, 0.9517], ["Si", 0.8347, 0.5476, 0.8307], ["Si", 0.5203, 0.0625, 0.8495], ["Mg", 0.3182, 0.8902, 0.715], ["Si", 0.2147, 0.2876, 0.7978], ["O", 0.7813, 0.5472, 0.7793], ["O", 0.2299, 0.3511, 0.6045], ["O", 0.3713, 0.8683, 0.4365], ["O", 0.2593, 0.9533, 0.7686], ["O", 0.6231, 0.6233, 0.427], ["Mg", 0.4576, 0.8121, 0.6363], ["O", 0.4297, 0.4961, 0.6001], ["O", 0.959, 0.1477, 0.6835], ["Si", 0.9285, 0.2804, 0.8252], ["Mg", 0.0464, 0.2911, 0.491], ["O", 0.4816, 0.3328, 0.9663], ["O", 0.9979, 0.9216, 0.6715], ["O", 0.9694, 0.046, 0.4633], ["Si", 0.2191, 0.7229, 0.5905], ["Si", 0.5114, 0.1142, 0.5011], ["O", 0.2136, 0.1188, 0.6093], ["O", 0.4302, 0.0237, 0.8877], ["Si", 0.8564, 0.0787, 0.4935], ["O", 0.8071, 0.718, 0.7207], ["O", 0.4684, 0.0379, 0.7243], ["Si", 0.08, 0.8038, 0.6628], ["O", 0.2147, 0.5843, 0.6112], ["Mg", 0.1094, 0.8278, 0.5078], ["O", 0.9921, 0.6843, 0.6711], ["Mg", 0.9879, 0.3133, 0.6604], ["Si", 0.1236, 0.124, 0.8562], ["Si", 0.2249, 0.1143, 0.5041], ["O", 0.6443, 0.6422, 0.9882], ["O", 0.4581, 0.5634, 0.8266], ["O", 0.1868, 0.0541, 0.6858], ["O", 0.1832, 0.0503, 0.8934], ["O", 0.6531, 0.0405, 0.871], ["Si", 0.8832, 0.2138, 0.5737], ["O", 0.6028, 0.4468, 0.6495], ["Si", 0.6882, 0.7772, 0.6049], ["Mg", 0.4798, 0.3457, 0.8327], ["O", 0.2706, 0.4743, 0.5382], ["Mg", 0.6407, 0.0535, 0.593], ["O", 0.8605, 0.3289, 0.7759], ["O", 0.3672, 0.1216, 0.5095], ["O", 0.593, 0.6188, 0.7361], ["O", 0.55, 0.7656, 0.851], ["Mg", 0.7902, 0.1424, 0.6601], ["O", 0.2785, 0.443, 0.9471], ["O", 0.8758, 0.9893, 0.891], ["O", 0.762, 0.1597, 0.4674], ["O", 0.1825, 0.7132, 0.464], ["O", 0.3078, 0.9808, 0.9559], ["O", 0.7822, 0.4898, 0.9499], ["O", 0.265, 0.2221, 0.7589], ["O", 0.1256, 0.1292, 0.9856], ["O", 0.7755, 0.211, 0.9083], ["Si", 0.3782, 0.3446, 0.9299], ["O", 0.8096, 0.3159, 0.6553], ["O", 0.1209, 0.6384, 0.9741], ["O", 0.7222, 0.7667, 0.4803], ["O", 0.8078, 0.5428, 0.6683], ["Mg", 0.3803, 0.0949, 0.7732], ["O", 0.3855, 0.1902, 0.6651], ["O", 0.6871, 0.7801, 0.7865], ["Si", 0.4864, 0.0856, 0.6789], ["Si", 0.8477, 0.8863, 0.9266], ["O", 0.9534, 0.6329, 0.8279], ["O", 0.171, 0.7095, 0.5448], ["Si", 0.458, 0.6794, 0.7362], ["O", 0.0691, 0.4655, 0.4733], ["O", 0.4783, 0.4682, 0.4686], ["Si", 0.5547, 0.3689, 0.494], ["Si", 0.2884, 0.479, 0.5863], ["O", 0.3556, 0.5827, 0.7525], ["O", 0.431, 0.7535, 0.6956], ["Si", 0.2846, 0.0915, 0.6512], ["Mg", 0.8563, 0.3483, 0.9254], ["O", 0.5232, 0.9629, 0.8117], ["Si", 0.8096, 0.8176, 0.5166], ["O", 0.5843, 0.6757, 0.6199]]}, "structure_after_r2scan": {"lattice_angstrom": [[11.106, 0.0, 0.0], [0.0, 11.106, 0.0], [0.0, 0.0, 32.623]], "sites_fractional": [["Si", 0.9579, 0.9729, 0.4213], ["Ge", 0.277, 0.2861, 0.4331], ["Si", 0.9952, 0.4517, 0.4306], ["Ge", 0.2522, 0.7616, 0.4227], ["Si", 0.4678, 0.9647, 0.4265], ["Ge", 0.7764, 0.249, 0.4233], ["Si", 0.5232, 0.5212, 0.4245], ["Ge", 0.7376, 0.7473, 0.429], ["Si", 0.128, 0.3588, 0.3817], ["Ge", 0.3694, 0.1267, 0.3865], ["Si", 0.1163, 0.8792, 0.3828], ["Ge", 0.3721, 0.617, 0.3832], ["Si", 0.623, 0.3688, 0.3855], ["Ge", 0.8783, 0.1185, 0.3759], ["Si", 0.6135, 0.8696, 0.3829], ["Ge", 0.8833, 0.613, 0.3906], ["Si", 0.0029, 0.2493, 0.3386], ["Ge", 0.2463, 0.0024, 0.3416], ["Si", 0.9994, 0.7436, 0.3434], ["Ge", 0.2418, 0.4954, 0.3407], ["Si", 0.5008, 0.2436, 0.3428], ["Ge", 0.7373, 0.9941, 0.3399], ["Si", 0.497, 0.7443, 0.3408], ["Ge", 0.75, 0.4979, 0.3437], ["Si", 0.1223, 0.125, 0.2979], ["Ge", 0.3778, 0.375, 0.2979], ["Si", 0.1223, 0.625, 0.2979], ["Ge", 0.3778, 0.875, 0.2979], ["Si", 0.6223, 0.125, 0.2979], ["Ge", 0.8778, 0.375, 0.2979], ["Si", 0.6223, 0.625, 0.2979], ["Ge", 0.8778, 0.875, 0.2979], ["Si", 0.0027, 0.0, 0.2553], ["Ge", 0.2472, 0.25, 0.2553], ["Si", 0.0027, 0.5, 0.2553], ["Ge", 0.2472, 0.75, 0.2553], ["Si", 0.5027, 0.0, 0.2553], ["Ge", 0.7472, 0.25, 0.2553], ["Si", 0.5027, 0.5, 0.2553], ["Ge", 0.7472, 0.75, 0.2553], ["Si", 0.1223, 0.375, 0.2128], ["Ge", 0.3778, 0.125, 0.2128], ["Si", 0.1223, 0.875, 0.2128], ["Ge", 0.3778, 0.625, 0.2128], ["Si", 0.6223, 0.375, 0.2128], ["Ge", 0.8778, 0.125, 0.2128], ["Si", 0.6223, 0.875, 0.2128], ["Ge", 0.8778, 0.625, 0.2128], ["Si", 0.0027, 0.25, 0.1702], ["Ge", 0.2472, 0.0, 0.1702], ["Si", 0.0027, 0.75, 0.1702], ["Ge", 0.2472, 0.5, 0.1702], ["Si", 0.5027, 0.25, 0.1702], ["Ge", 0.7472, 0.0, 0.1702], ["Si", 0.5027, 0.75, 0.1702], ["Ge", 0.7472, 0.5, 0.1702], ["Si", 0.1223, 0.125, 0.1277], ["Ge", 0.3778, 0.375, 0.1277], ["Si", 0.1223, 0.625, 0.1277], ["Ge", 0.3778, 0.875, 0.1277], ["Si", 0.6223, 0.125, 0.1277], ["Ge", 0.8778, 0.375, 0.1277], ["Si", 0.6223, 0.625, 0.1277], ["Ge", 0.8778, 0.875, 0.1277], ["Si", 1.0, 0.9996, 0.084], ["Ge", 0.2463, 0.2563, 0.0857], ["Si", 0.0014, 0.504, 0.0846], ["Ge", 0.2492, 0.7484, 0.0828], ["Si", 0.4965, 0.005, 0.0867], ["Ge", 0.7517, 0.2489, 0.0862], ["Si", 0.497, 0.5051, 0.0839], ["Ge", 0.7505, 0.7514, 0.0852], ["Si", 0.1221, 0.3813, 0.0426], ["Ge", 0.3814, 0.1374, 0.0437], ["Si", 0.1207, 0.8741, 0.0405], ["Ge", 0.3803, 0.6312, 0.0356], ["Si", 0.6265, 0.3775, 0.0465], ["Ge", 0.8848, 0.134, 0.041], ["Si", 0.6177, 0.8792, 0.0471], ["Ge", 0.8891, 0.6372, 0.04], ["Si", 0.0301, 0.2401, 0.9996], ["Ge", 0.2345, 0.0249, 0.005], ["Si", 0.0233, 0.7442, 0.9924], ["Ge", 0.2244, 0.5198, 0.9952], ["Si", 0.5269, 0.2448, 0.0037], ["Ge", 0.7209, 0.0279, 0.0073], ["Si", 0.5336, 0.7457, 0.9994], ["Ge", 0.7417, 0.5154, 0.005], ["O", 0.5728, 0.1018, 0.5437], ["O", 0.747, 0.9575, 0.9586], ["O", 0.7976, 0.1063, 0.6025], ["Mg", 0.1122, 0.5805, 0.7018], ["Si", 0.7117, 0.4146, 0.6771], ["O", 0.7509, 0.784, 0.9114], ["Si", 0.5466, 0.8202, 0.8083], ["O", 0.6139, 0.1363, 0.9879], ["O", 0.7779, 0.7525, 0.6412], ["O", 0.7837, 0.966, 0.5185], ["Si", 0.3034, 0.0691, 0.9186], ["Si", 0.1081, 0.9419, 0.7844], ["Si", 0.0275, 0.0297, 0.7001], ["O", 0.5983, 0.101, 0.6592], ["O", 0.1703, 0.7679, 0.6967], ["O", 0.1996, 0.6234, 0.8198], ["Si", 0.5479, 0.6154, 0.8625], ["O", 0.6997, 0.5858, 0.8535], ["O", 0.0063, 0.2192, 0.8653], ["O", 0.3143, 0.2063, 0.933], ["O", 0.3309, 0.7714, 0.5988], ["O", 0.373, 0.9759, 0.655], ["O", 0.0557, 0.3177, 0.7989], ["O", 0.5952, 0.889, 0.6158], ["Si", 0.0656, 0.6596, 0.8001], ["O", 0.1677, 0.1877, 0.4651], ["O", 0.7845, 0.3233, 0.5702], ["O", 0.6149, 0.3714, 0.8043], ["O", 0.5234, 0.2397, 0.4757], ["O", 0.9042, 0.3369, 0.4441], ["O", 0.224, 0.2031, 0.8399], ["O", 0.0503, 0.5775, 0.7598], ["O", 0.1013, 0.7966, 0.6175], ["O", 0.4221, 0.3693, 0.8888], ["O", 0.4668, 0.17, 0.824], ["O", 0.5094, 0.814, 0.9579], ["Si", 0.8326, 0.6716, 0.6769], ["O", 0.8194, 0.1648, 0.8328], ["Mg", 0.1766, 0.5739, 0.5052], ["O", 0.534, 0.5888, 0.9086], ["O", 0.9778, 0.3112, 0.9622], ["O", 0.6811, 0.3841, 0.7248], ["O", 0.1607, 0.9813, 0.5114], ["O", 0.9958, 0.2472, 0.5996], ["O", 0.5266, 0.0109, 0.4688], ["O", 0.6903, 0.414, 0.501], ["O", 0.8687, 0.4118, 0.8487], ["Mg", 0.9973, 0.4077, 0.7509], ["Si", 0.1434, 0.2315, 0.5881], ["O", 0.0649, 0.803, 0.7929], ["Si", 0.5488, 0.5258, 0.6145], ["O", 0.0228, 0.9985, 0.7481], ["O", 0.076, 0.0217, 0.8244], ["O", 0.7304, 0.7707, 0.5619], ["O", 0.2902, 0.4057, 0.8078], ["Si", 0.3173, 0.5492, 0.804], ["Mg", 0.6866, 0.6291, 0.9313], ["O", 0.8599, 0.8697, 0.4253], ["Mg", 0.5992, 0.8952, 0.9175], ["O", 0.9344, 0.7836, 0.5153], ["O", 0.534, 0.3523, 0.5453], ["O", 0.4459, 0.7732, 0.7768], ["Si", 0.7841, 0.1055, 0.8783], ["Si", 0.6752, 0.3987, 0.5508], ["O", 0.6572, 0.5115, 0.5809], ["O", 0.907, 0.1698, 0.5287], ["Si", 0.7056, 0.6685, 0.7573], ["Si", 0.7159, 0.3868, 0.7723], ["O", 0.0487, 0.418, 0.6961], ["O", 0.1475, 0.211, 0.5393], ["O", 0.9548, 0.8219, 0.9549], ["Si", 0.8248, 0.5448, 0.8324], ["Si", 0.5116, 0.0608, 0.8512], ["Mg", 0.3015, 0.8861, 0.7161], ["Si", 0.2037, 0.2851, 0.7994], ["O", 0.7699, 0.5438, 0.7809], ["O", 0.213, 0.3444, 0.6069], ["O", 0.366, 0.8675, 0.4383], ["O", 0.2472, 0.9487, 0.7705], ["O", 0.6218, 0.6231, 0.4276], ["Mg", 0.4437, 0.8068, 0.6384], ["O", 0.4136, 0.4882, 0.6051], ["O", 0.945, 0.1402, 0.6858], ["Si", 0.9187, 0.2786, 0.8272], ["Mg", 0.0334, 0.284, 0.4912], ["O", 0.4771, 0.3317, 0.968], ["O", 0.9818, 0.9122, 0.6746], ["O", 0.96, 0.0447, 0.4657], ["Si", 0.2029, 0.7148, 0.5926], ["Si", 0.4993, 0.1151, 0.503], ["O", 0.1946, 0.113, 0.6116], ["O", 0.4205, 0.0247, 0.8894], ["Si", 0.8435, 0.0754, 0.4944], ["O", 0.7955, 0.7179, 0.7229], ["O", 0.4541, 0.0339, 0.7259], ["Si", 0.0644, 0.7958, 0.6645], ["O", 0.1984, 0.5766, 0.6138], ["Mg", 0.1001, 0.8216, 0.5097], ["O", 0.9777, 0.6758, 0.6731], ["Mg", 0.9713, 0.3064, 0.6624], ["Si", 0.1142, 0.1219, 0.8581], ["Si", 0.2128, 0.1098, 0.5059], ["O", 0.6397, 0.6426, 0.991], ["O", 0.447, 0.5605, 0.8292], ["O", 0.1725, 0.0432, 0.6878], ["O", 0.1738, 0.0516, 0.8959], ["O", 0.6442, 0.0401, 0.8735], ["Si", 0.8667, 0.2047, 0.5759], ["O", 0.5871, 0.4449, 0.6541], ["Si", 0.6727, 0.7709, 0.6067], ["Mg", 0.4681, 0.3424, 0.8349], ["O", 0.2617, 0.468, 0.541], ["Mg", 0.6261, 0.048, 0.5946], ["O", 0.8493, 0.3258, 0.7783], ["O", 0.3552, 0.1218, 0.5118], ["O", 0.5816, 0.6169, 0.7383], ["O", 0.5397, 0.7621, 0.8536], ["Mg", 0.7747, 0.134, 0.6624], ["O", 0.2725, 0.4411, 0.9505], ["O", 0.8684, 0.9874, 0.8932], ["O", 0.7514, 0.1566, 0.4678], ["O", 0.18, 0.711, 0.4664], ["O", 0.3011, 0.9801, 0.9576], ["O", 0.7753, 0.4892, 0.9523], ["O", 0.2526, 0.2181, 0.7606], ["O", 0.1214, 0.1302, 0.9887], ["O", 0.7692, 0.2085, 0.9106], ["Si", 0.3713, 0.3434, 0.9326], ["O", 0.7921, 0.3077, 0.6596], ["O", 0.1171, 0.6391, 0.9774], ["O", 0.7149, 0.7622, 0.4822], ["O", 0.7951, 0.5335, 0.6751], ["Mg", 0.3673, 0.0905, 0.7747], ["O", 0.3669, 0.1849, 0.6673], ["O", 0.677, 0.7759, 0.7892], ["Si", 0.4698, 0.0815, 0.6803], ["Si", 0.8423, 0.8843, 0.929], ["O", 0.944, 0.6287, 0.8294], ["O", 0.1572, 0.7, 0.5467], ["Si", 0.4465, 0.6773, 0.7388], ["O", 0.0636, 0.4606, 0.4748], ["O", 0.4773, 0.4729, 0.4696], ["Si", 0.5461, 0.3694, 0.4953], ["Si", 0.274, 0.4716, 0.5891], ["O", 0.346, 0.5796, 0.7552], ["O", 0.4176, 0.7515, 0.6984], ["Si", 0.2679, 0.0852, 0.6529], ["Mg", 0.8479, 0.3466, 0.9283], ["O", 0.5163, 0.9592, 0.8143], ["Si", 0.7982, 0.8158, 0.519], ["O", 0.5671, 0.6707, 0.6218]]}, "definitions": "The barrier for holes is the channel's valence edge less the insulator's, and that for electrons is the insulator's conduction edge less the channel's. By our own rule, the glass's valence edge passes over one filled level for every 20 anions, which in oxides usually puts it 0.2 to 0.7 eV under the highest, and with nitrogen can put it further. Its conduction edge passes over up to as many empty levels that are spread over fewer than ten atoms.", "run_times": ["r²SCAN and HSE06 on the channel's crystal in our DFT code (8 atoms): 40 s on 16 vCPUs (AMD EPYC).", "melt, quench and vibrations of the glass with PET-MAD, 6 runs (119 atoms): 2,478 to 2,575 s each on 4 vCPUs (AMD EPYC).", "r²SCAN relaxation of the glass in our DFT code, 6 runs (119 atoms): 84 to 289 s each on 16 vCPUs (AMD EPYC).", "levels of the glass in our DFT code, once with HSE06 and twice with dielectric-dependent PBE0, 6 runs (119 atoms): 257 to 471 s each on 16 vCPUs (AMD EPYC, Intel Xeon).", "melt and quench of the insulator on the channel with PET-MAD, 10 runs (239 atoms): 712 to 1,628 s each on 16 vCPUs (AMD EPYC, Intel Xeon).", "r²SCAN relaxation of the stack in our DFT code, 10 runs (239 atoms): 138 to 617 s each on 16 vCPUs (AMD EPYC, Intel Xeon)."]}